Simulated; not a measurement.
{"formula": "CaCr2As2", "space_group": "I4/mmm", "property": "Bader charges", "method": {"name": "r²SCAN, with Bader's analysis of the density", "program": "our DFT code", "known_error": "In our tests on over 100 crystals, our DFT code's and VASP's mean charges of an element differed by 0.01 e in the median, and by about 0.3 e at most, in perchlorates, where our DFT code's match a calculation with all the electrons."}, "notes": ["A Bader charge is not an oxidation state: in a salt it's usually smaller, and in an alloy it also counts how the atoms share the space.", "Our own script averages the atoms' charges, and gives any maximum of the density on a bond between two like atoms of a non-metal or metalloid to those atoms.", "Electrons between the atoms, as in an electride, count as an atom's unless the density has a maximum there.", "The remaining notes are on the crystal's structure and ground state.", "r²SCAN puts the magnetic metals Cr, Fe and Co too low in energy beside many of their compounds, so one that has been made can seem unstable, most of all where that element is among its competing phases.", "r²SCAN can give a metal moments that are too large, or that the real one lacks, and can choose the wrong order.", "r²SCAN's large moments on Cr made several metals' volumes over 5% too large in our tests."], "structure": {"cell": {"a": 4.016, "c": 12.034}, "sites": [["Ca", "2a", 0, 0, 0], ["Cr", "4d", 0, 0.5, 0.25], ["As", "4e", 0, 0, 0.3748]], "relaxed_in": "r²SCAN", "starting_structure": "a calculated one from the Open Quantum Materials Database"}, "values": {"mean_charges_e": {"Ca": 1.46, "Cr": 0.68, "As": -1.41}, "mean_basin_volumes_Å3": {"Ca": 14.4, "Cr": 13.6, "As": 27.8}}, "ground_state": {"method": "r²SCAN", "program": "our DFT code", "energy_above_hull_meV_per_atom": 36, "magnetic_order": "antiferromagnetic"}, "run_times": {"this_property": ["Our DFT code, r²SCAN single point with Bader charges (10 atoms, 432 k-points, spin-polarised): 51 s on 4 vCPUs (Intel Xeon)."]}}